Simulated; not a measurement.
{"formula": "Cs3La2YSe6", "space_group": "C2/m", "property": "effective masses", "method": {"name": "r²SCAN+rVV10 without spin–orbit coupling or phonons, as the bare bands' conductivity masses, averaged over each edge's carriers at 300 K", "program": "The DFT code and BoltzTraP2 26.3.1", "known_error": "In our tests against HSE06 with spin–orbit coupling, r²SCAN's mean masses were 8% off for the electrons of 12 semiconductors and 13% off for the holes of nine, which were mostly too light."}, "notes": ["A carrier's mass is the harmonic mean over directions.", "The distance to the next band is the least at one k-point, among the states within 0.1 eV of the edge.", "Coordinates of k are in the reciprocal axes of the conventional cell.", "The remaining notes are on the crystal's structure and ground state.", "The gap in r²SCAN+rVV10 is typically 20 to 30% too narrow, by our tests."], "structure": {"cell": {"a": 7.577, "b": 13.124, "c": 8.695, "beta": 106.9}, "sites": [["Cs", "2a", 0, 0, 0], ["Cs", "4g", 0, 0.3308, 0], ["La", "4h", 0, 0.1665, 0.5], ["Y", "2d", 0, 0.5, 0.5], ["Se", "4i", 0.2425, 0, 0.6919], ["Se", "8j", 0.2243, 0.3392, 0.6906]], "relaxed_in": "r²SCAN+rVV10", "starting_structure": "a calculated one from the Alexandria database"}, "values": {"electron_mass_mₑ": 0.55, "electron_masses_by_direction_mₑ": {"along b": 0.52, "at 6° from a": 0.53, "at 6° from the normal to the ab plane": 0.61}, "electron_density_of_states_mass_mₑ": 1.3, "effective_density_of_conduction_states_at_300_K_per_cm3": 3.7e+19, "conduction_bottom_at": "zone-boundary point k = (0, 1, 0)", "distance_to_the_next_conduction_band_eV": 0.31, "hole_mass_mₑ": 1.0, "hole_masses_by_direction_mₑ": {"along a": 0.76, "along b": 0.78, "normal to the ab plane": 3.8}, "hole_density_of_states_mass_mₑ": 1.9, "effective_density_of_valence_states_at_300_K_per_cm3": 6.8e+19, "valence_top_at": "Γ", "distance_to_the_next_valence_band_eV": 0.0}, "ground_state": {"method": "r²SCAN+rVV10", "program": "dft", "energy_above_hull_meV_per_atom": 6, "magnetic_order": "none"}, "notes_on_the_results": {"notes": ["Two bands meet at the valence top, to within 5 meV."]}, "run_times": {"this_property": ["r²SCAN+rVV10 single point with band energies, 6 runs (12 atoms, 3×3×3 k-mesh): from 8 s (bands at 52 k-points) to 38 s (bands at 320 k-points) on 16 vCPUs, summing to 2.4 min.", "BoltzTraP2, band interpolation and Boltzmann transport (12 atoms, 8 bands, 659 irreducible k-points): 27 s on 4 vCPUs (AMD EPYC).", "Together these used 40 vCPU-minutes."]}}